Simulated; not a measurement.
{"formula": "La5Co2", "space_group": "C2/c", "property": "plasma frequency and Fermi velocity", "method": {"name": "r²SCAN", "program": "The DFT code and BoltzTraP2 26.3.1", "known_error": "In our tests on 28 metals, its plasma frequencies missed the measured ones by 13% in the median and were mostly too high, most of all in the magnets Fe and FeSn, at 1.7 and 2.6 times the measured."}, "notes": ["BoltzTraP2 interpolated the bands from 1103 irreducible k-points. The sums over the Fermi surface are at 300 K, without spin–orbit coupling. The plasma frequency is Drude's, unscreened. All electrons are taken to have one mean free path λ, which isn't calculated. Correlations that make electrons heavier are left out.", "The remaining notes are on the crystal's structure and ground state.", "r²SCAN puts the magnetic metals Cr, Fe and Co too low in energy beside many of their compounds, so one that has been made can seem unstable, most of all where that element is among its competing phases."], "values": {"plasma_frequency_eV": 1.94, "rms_fermi_velocity_1e5_m_per_s": 2.33, "resistivity_times_mean_free_path_1e-16_ohm_m2": 32.2, "lowest_plasma_frequency_eV": 1.62, "highest_plasma_frequency_eV": 2.32, "resistivity_times_mean_free_path_along_best_axis_1e-16_ohm_m2": 23.1, "resistivity_times_mean_free_path_along_worst_axis_1e-16_ohm_m2": 46.0}, "structure": {"cell": {"a": 16.585, "b": 6.858, "c": 7.046, "beta": 92.93}, "sites": [["La", "4e", 0, 0.0842, 0.25], ["La", "8f", 0.092, 0.3728, 0.883], ["La", "8f", 0.2156, 0.0705, 0.3478], ["Co", "8f", 0.1095, 0.2163, 0.5921]], "relaxed_in": "r²SCAN", "starting_structure": "a calculated one from the Alexandria database"}, "ground_state": {"method": "r²SCAN", "program": "dft", "energy_above_hull_meV_per_atom": 29, "magnetic_order": "none"}, "notes_on_the_results": {"notes": ["The plasma frequency is 2.32 eV at 27° from c, 1.82 at 7° from [101] and 1.62 along b, with a root mean square of 1.94. On their own k-mesh, these sums have 0.76 states per eV and atom at the Fermi level.", "The resistivity times λ is 23.1 × 10⁻¹⁶ Ω m² at 24° from c, 35.5 at 3° from [101] and 46.0 along b, with a harmonic mean of 32.2."]}, "run_times": {"this_property": ["r²SCAN single point with band energies, 8 runs (14 atoms, 120 k-points): from 24 s (bands at 57 k-points) to 60 s (bands at 552 k-points) on 16 vCPUs (AMD EPYC), summing to 6.2 min.", "BoltzTraP2, band interpolation and Boltzmann transport, 4 runs (14 atoms): from 3 s (10 bands, 57 irreducible k-points) to 6 s (11 bands, 1,103 irreducible k-points) on 4 vCPUs (Intel Xeon), summing to 15 s.", "Together these used 1.7 vCPU-hours."]}}